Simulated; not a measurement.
{"formula": "Ag7TaS6", "space_group": "Pc", "property": "self-trapping of a carrier as a small polaron", "of": {"carrier": "hole"}, "method": {"name": "r²SCAN supercell at one k-point, searched from several distortions in PBEsol, with the carrier's self-interaction avoided by taking its energy from an orbital of the distorted, neutral cell and its forces from a run with a twentieth of it", "program": "VASP 6.6.1, with our DFT code for the permittivities", "known_error": "In 34 cases in oxides and halides, of which only three were free holes, it agreed with measurement on whether a carrier traps itself."}, "notes": ["Only a few of the crystal's bonds and sites were distorted, so a trap elsewhere isn't ruled out.", "The values leave out spin–orbit coupling.", "The remaining notes are on the crystal's structure and ground state.", "r²SCAN puts Cu's and Ag's filled d levels too high, so such a compound's gap is typically 0.6 to 1.1 eV too narrow, and can close."], "caution": "The crystal's structure or ground state is in some doubt; see the notes after the results.", "values": {"trapping_energy_eV": 0.0}, "structure": {"cell": {"a": 7.75, "b": 7.264, "c": 13.249, "beta": 126.58}, "sites": [["Ag", "2a", 0, 0.0147, 0], ["Ag", "2a", 0.0302, 0.4277, 0.9606], ["Ag", "2a", 0.2802, 0.4695, 0.7588], ["Ag", "2a", 0.4436, 0.1406, 0.9361], ["Ag", "2a", 0.6183, 0.2134, 0.7972], ["Ag", "2a", 0.8293, 0.344, 0.5662], ["Ag", "2a", 0.9599, 0.0347, 0.1987], ["Ta", "2a", 0.5727, 0.2479, 0.2615], ["S", "2a", 0.4624, 0.2341, 0.3892], ["S", "2a", 0.4212, 0.0115, 0.1198], ["S", "2a", 0.443, 0.4931, 0.6381], ["S", "2a", 0.8188, 0.273, 0.0325], ["S", "2a", 0.9391, 0.2471, 0.3629], ["S", "2a", 1.0669, 0.2691, 0.7964]], "relaxed_in": "r²SCAN", "starting_structure": "a measured one from the Crystallography Open Database"}, "ground_state": {"method": "r²SCAN", "program": "our DFT code", "energy_above_hull_meV_per_atom": 8, "magnetic_order": "none"}, "notes_on_the_results": {"notes": ["The supercell has 56 atoms, and its images lie 10.6 Å apart. In that cell, at one mean-value k-point, away from Γ, VASP relaxed seven starting distortions with PBEsol, in which none bound the hole, and then the likeliest of them with r²SCAN. In r²SCAN, at that k-point, the undistorted cell's highest filled orbital is 55% on Ag and 42% on S, counting only what lies within spheres about the atoms.", "No self-trapped hole was found. From the likeliest starting structure it spread too far to count as localised in both functionals, even when the forces that it exerts on the atoms were artificially increased. So the trapping energy is given as 0. A large polaron, wider than the cell, isn't ruled out.", "A starting distortion around a single atom was calculated for Ag and S, and for no other element. A lower state may have been missed, since the starting structures covered two of the seven sites of Ag and two of the six sites of S.", "The remaining notes are on the crystal's structure and ground state.", "The crystal's relaxation moved far from the starting structure.", "Learned potentials relaxed some other structures of this formula and put them higher, and DFT didn't calculate them, so one may still be lower."]}, "run_times": {"this_property": ["Our DFT code, r²SCAN single point (28 atoms, 18 k-points): 32 s on 4 vCPUs (AMD EPYC).", "Our DFT code, r²SCAN DFPT Γ-point phonons, permittivity and Born charges with their ground state (28 atoms, 36 k-points, further k-points of its own for the field's response): 8.7 min on 16 vCPUs (AMD EPYC).", "Our DFT code, r²SCAN DFPT Γ-point phonons with their ground state (28 atoms, 150 k-points): 22 min on 16 vCPUs (AMD EPYC)."]}}